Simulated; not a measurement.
{"formula": "MgSiP2", "space_group": "I-42d", "property": "large polarons", "method": {"name": "r²SCAN, by Fröhlich's model and Feynman's solution of it, from the band masses, the Born charges and the vibrations at Γ", "program": "dft", "known_error": "In our tests on six simple semiconductors and halides, the electrons' coupling lay within 20% of the value that follows from measurements in five (listed by Devreese, arXiv:cond-mat/0004497) and was half of it in CuCl (whose measured phonon we took from memory), and holes, edges of d or f bands and compounds of Pb, Bi or Po weren't tested."}, "notes": ["Masses are in electron masses, at the polar phonons' energy from each band edge, and α is the Fröhlich coupling. The model leaves out short-range forces, which can trap a carrier whatever its α.", "The remaining notes are on the crystal's structure and ground state.", "The gap in r²SCAN is typically 20 to 30% too narrow, by our tests."], "values": {"electron_frohlich_coupling": 0.287, "electron_polaron_binding_meV": 16, "electron_polaron_mass_m_e": 0.38, "hole_frohlich_coupling": 0.325, "hole_polaron_binding_meV": 18, "hole_polaron_mass_m_e": 0.54, "mean_longitudinal_polar_phonon_meV": 55}, "structure": {"cell": {"a": 5.721, "c": 10.195}, "sites": [["Mg", "4a", 0, 0, 0], ["Si", "4b", 0, 0, 0.5], ["P", "8d", 0.2927, 0.25, 0.125]], "relaxed_in": "r²SCAN", "starting_structure": "a calculated one from the Open Quantum Materials Database"}, "ground_state": {"method": "r²SCAN", "program": "dft", "energy_above_hull_meV_per_atom": 0, "magnetic_order": "none"}, "notes_on_the_results": {"notes": ["ε∞ is 7.72 and ε₀ is 10.1, and 1/ε∞ − 1/ε₀, as a mean over directions, is 0.0306. The longitudinal polar modes that screen most lie between 43 and 65 meV.", "Electrons, at Γ: the conductivity mass is 0.36, and α uses ⟨√m⟩² = 0.35. Summed over the polar modes, α is 0.29, and with a mean phonon of 55 meV the length √(ħ/2mω) is 14.0 Å. The polaron is bound by 15.9 meV, and its mass is 0.38.", "Holes, at Γ: the conductivity mass is 0.51, and α uses ⟨√m⟩² = 0.45. Summed over the polar modes, α is 0.33, and with a mean phonon of 55 meV the length √(ħ/2mω) is 12.3 Å. The polaron is bound by 18.1 meV, and its mass is 0.54.", "Each band within 0.12 eV of an edge is calculated out to 0.4 Å⁻¹ from it, and interpolated smoothly between the calculated directions. The conductivity mass is from the carriers' mean squared speed in those bands, by Boltzmann's weights. Their kT is set to two fifths of the phonons' energy, so that a parabolic band's current would be carried at that energy.", "For the coupling and the range of masses, a band is taken as a parabola in each direction, which understates α and the polaron's mass where it flattens further out. Where it doesn't reach the phonons' energy, the parabola is fitted where it comes nearest to that, and is rough. In the coupling, a split-off band counts by its Boltzmann factor at 300 K, or is left out if it's over 0.04 eV away and flat in some direction. A polaron's mass is the conductivity mass times the factor that Feynman's whole solution gives for the ellipsoid that best fits its band."]}, "run_times": {"this_property": ["r²SCAN DFPT Γ-point phonons, permittivity and Born charges with their ground state (8 atoms, 5×5×5 k-mesh, 6×6×6 k-mesh for the field's response in a reduced basis): 1.7 min on 16 vCPUs (AMD EPYC).", "r²SCAN single point with band energies, 2 runs (8 atoms, 75 k-points): 3 s (bands at 7 k-points) and 7 s (bands at 49 k-points) on 4 vCPUs (AMD EPYC).", "Together these used 28 vCPU-minutes."]}}